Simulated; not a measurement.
{"formula": "Sc3MnNi8", "space_group": "R3m", "property": "relaxed structure and formation energy", "method": {"name": "r²SCAN", "program": "dft", "known_error": "On magnetic metals in our tests, it missed measured formation enthalpies by 0.08 eV per atom and volumes by 2% on average. Its competing phases and elements may have used any of our builds. Put on one zero, their energies agreed within 0.13 meV per atom in nine of ten, but about one magnetic run in fifty ended in another state."}, "notes": ["A learned potential took the relaxation's first steps, and DFT finished it. No distortion of lower symmetry was looked for, except any that an order of spins or orbitals brings, so the crystal may be unstable against one.", "The hull is built from a list of measured and predicted phases of these elements, in the same method. Most of those were relaxed by a learned potential and then loosely by DFT, which in a few left the potential's cell as it was.", "In our tests the cohesive energies of 22 transition metals missed by 0.4 eV per atom on average, and a compound carries its elements' errors in proportion.", "The states at the Fermi level are averaged over about 0.1 eV.", "A label such as Sc1 counts that element's sites, in the structure's order.", "The formation energy is relative to hcp Sc (ferromagnetic in r²SCAN, unlike the real metal; the moments lower that metal by about 40 meV per Sc atom), antiferromagnetic δ-Mn (lower in r²SCAN than its usual form) and ferromagnetic fcc Ni.", "Our list of phases has no other structure of this formula, so none was compared.", "r²SCAN can give a metal moments that are too large, or that the real one lacks, and can choose the wrong order."], "structure": {"cell": {"a": 4.798, "c": 23.556}, "sites": [["Sc", "3a", 0, 0, 0], ["Sc", "3a", 0, 0, 0.1281], ["Sc", "3a", 0, 0, 0.51], ["Mn", "3a", 0, 0, 0.6317], ["Ni", "3a", 0, 0, 0.3166], ["Ni", "3a", 0, 0, 0.8167], ["Ni", "9b", 0.1672, 0.8328, 0.3997], ["Ni", "9b", 0.1675, 0.8325, 0.9006]], "relaxed_in": "r²SCAN", "before_relaxation": {"source": "a calculated one from the Alexandria database", "space_group": "R3m", "cell": {"a": 4.839, "c": 23.74}, "sites": [["Sc", "3a", 0, 0, 0], ["Sc", "3a", 0, 0, 0.1283], ["Sc", "3a", 0, 0, 0.5105], ["Mn", "3a", 0, 0, 0.6323], ["Ni", "3a", 0, 0, 0.3168], ["Ni", "3a", 0, 0, 0.8168], ["Ni", "9b", 0.1672, 0.8328, 0.3997], ["Ni", "9b", 0.1673, 0.8327, 0.9007]]}}, "values": {"formation_energy_eV_per_atom": -0.433, "energy_above_hull_meV_per_atom": 0, "cohesive_energy_eV_per_atom": 4.81, "band_gap_eV": 0.0, "states_at_fermi_level_per_eV_per_atom": 0.61, "unenhanced_sommerfeld_coefficient_mJ_per_K2_per_mol_of_atoms": 1.43, "density_g_per_cm3": 6.99, "volume_Å3_per_atom": 13.05, "magnetic_order": "ferromagnetic", "kind_of_order_is_decided_in_this_method": true, "net_moment_μB_per_formula_unit": 5.41, "dimensions_of_bonding": 3, "is_polar": true, "nearest_neighbours_Å": {"Ni–Ni": 2.39, "Sc–Ni": 2.72, "Mn–Ni": 2.76}, "neighbours": {"Sc1": "12 Ni (3 at 2.72, 3 at 2.80 and 6 at 2.86 Å), 3 Mn at 2.89 Å and 1 Sc at 3.02 Å", "Sc2": "12 Ni (6 at 2.81, 3 at 2.82 and 3 at 2.85 Å) and 4 Sc (3 at 3.00 and 1 at 3.02 Å)", "Sc3": "12 Ni (6 at 2.75, 3 at 2.84 and 3 at 2.95 Å), 1 Mn at 2.87 Å and 3 Sc at 3.00 Å", "Mn": "12 Ni (3 at 2.76, 3 at 2.80 and 6 at 2.84 Å) and 4 Sc (1 at 2.87 and 3 at 2.89 Å)", "Ni1": "6 Ni (3 at 2.39 and 3 at 2.40 Å), 3 Sc at 2.80 Å and 3 Mn at 2.80 Å [icosahedron]", "Ni2": "6 Ni (3 at 2.41 and 3 at 2.42 Å) and 6 Sc (3 at 2.82 and 3 at 2.84 Å) [icosahedron]", "Ni3": "6 Ni (2 at 2.39, 1 at 2.40 and 3 at 2.41 Å), 1 Mn at 2.76 Å and 5 Sc (2 at 2.81, 2 at 2.86 and 1 at 2.95 Å) [icosahedron]", "Ni4": "6 Ni (3 at 2.39, 2 at 2.41 and 1 at 2.42 Å), 4 Sc (1 at 2.72, 2 at 2.75 and 1 at 2.85 Å) and 2 Mn at 2.84 Å [icosahedron]"}, "lowest_mixture_of_other_formulas": [{"formula": "ScNi2", "space_group": "Fd-3m", "share_of_atoms": 0.5, "formation_energy_eV_per_atom": -0.488, "structure_is_from": "the Materials Project"}, {"formula": "ScMnNi4", "space_group": "F-43m", "share_of_atoms": 0.5, "formation_energy_eV_per_atom": -0.378, "structure_is_from": "Alexandria"}], "energy_above_that_mixture_meV_per_atom": 0}, "notes_on_the_results": {"notes": ["The relaxed crystal is itself among the listed phases, one from Alexandria."]}, "run_times": {"relaxation_and_ground_state": ["The learned potential PET-OMat, first guess at the structure, which DFT may not use (12 atoms): 7 s on 4 vCPUs (Intel Xeon).", "r²SCAN single point, 6 runs (spin-polarised): from 10 s (12 atoms, 64 k-points) to 5.5 min (24 atoms, 392 k-points) on 4 vCPUs, summing to 12 min.", "r²SCAN single point, 3 runs (spin-polarised): from 28 s (24 atoms, 128 k-points, light settings) to 1.9 min (48 atoms, 196 k-points) on 16 vCPUs, summing to 3.0 min.", "r²SCAN relaxation, 2 runs (spin-polarised): 35 s (12 atoms, 256 k-points, 5 steps) and 99 s (24 atoms, 392 k-points, 4 steps) on 16 vCPUs (AMD EPYC).", "r²SCAN single point (12 atoms, 256 k-points, spin-polarised, light settings): 1.8 min on 4 vCPUs (AMD EPYC 7R13).", "r²SCAN single point with band energies (12 atoms, 784 k-points, bands at 154 k-points, spin-polarised): 41 s on 16 vCPUs (AMD EPYC).", "Together these used 2.5 vCPU-hours."]}}